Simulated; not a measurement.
{"material": "amorphous SiO₂/largely crystalline HfO₂ with an oxide layer of 75% Ga and 25% Ti", "family": "dipole layers between amorphous silica and largely crystalline hafnia", "design": {"dopant": "Ga", "codopant": "Ti", "share": 25}, "added_cations_1e14_per_cm2": {"Ga": 5.44, "Ti": 1.81}, "method": "Learned potentials made this structure. NEP89 quenched the two films, and PET-MAD relaxed them, and then, with every mass set to 25 u, melted the middle of the stack at 5000 K, held it at 3200 K for 4.5 ps, cooled it to 1400 K in 9 ps and then to 100 K, and relaxed it. r²SCAN at 500 eV (PAW, Γ point, dipole correction) then relaxed it for up to 12 steps, towards 0.12 eV/Å. Atoms tagged 0 stayed where the potentials put them, and those tagged 2 moved as one body. The undoped stacks' and crystalline oxides' values were calculated beforehand in the DFT code, with the same PAW files. A threshold shift is the vacuum step of a blank, which is the same stack with a layer of HfO₂, less this stack's.", "check_against_measurements": "This method missed its check: for six elements, differences between mean shifts were 0.32 V off, where 0.25 was allowed and predicting no change gives 0.44. That supports a large change's direction, and not its size. The other quantities are unchecked. No measured shift was compared for Ga. Measured with Ti alone, in other stacks: about +0.25 V for 1 nm of its oxide (Maeng et al., Applied Physics Letters 96, 082905, 2010).", "limits": "There is no silicon channel, gate metal or fixed charge, and the layer was put at the interface by hand. The potentials have no explicit long-range electrostatics. PET-MAD's energies favour large dipoles more than r²SCAN's do, so it probably exaggerates differences between layers. The slab's free faces can set its gap. The melt's height is fixed by an assumed volume for each oxide, which the added thickness mostly repeats.", "note": "This is one small glass. Its step scatters from glass to glass by 0.6 to 1.2 V, depending on the layer, so only the mean of many is a prediction. A state's shares are as the DFT code divides it among the atoms, and another division would give other shares.", "zero_of_the_shifts": "The blank only adds HfO₂ to HfO₂, which should shift nothing, yet its vacuum step lies 0.26 ± 0.05 V from that of the stack with no layer, for an unknown cause. So the zero of these shifts is unsure by about that much, and those from the blank were mostly more negative than the measured ones.", "threshold_shift_of_all_cells_V": {"mean": 0.077, "standard_error": 0.066, "cells": 128, "mean_from_the_stack_with_no_layer": 0.342}, "r2SCAN": {"vacuum_step_hafnia_less_silica_eV": -2.821, "slab_gap_eV": 3.07, "highest_filled_state_shares": {"O": 0.95, "Si": 0.03, "Hf": 0.0, "Ga": 0.01, "Ti": 0.01}, "lowest_empty_state_shares": {"O": 0.4, "Si": 0.0, "Hf": 0.59, "Ga": 0.0, "Ti": 0.0}, "threshold_shift_V": 1.439, "largest_force_left_eV_per_angstrom": 0.101, "dopants": {"Ga": {"effective_coordination_number": 3.96, "oxygen_bond_angstrom": 1.858, "share_of_its_oxygens_on_Si": 0.42, "share_of_its_oxygens_on_Hf": 0.47}, "Ti": {"effective_coordination_number": 3.91, "oxygen_bond_angstrom": 1.815, "share_of_its_oxygens_on_Si": 0.75, "share_of_its_oxygens_on_Hf": 0.0}}, "Si_O_Si_bridges": 38, "oxygens_on_one_Si": 20, "O_O_bonds": 0}, "structure_from_the_learned_potentials": {"cell_angstrom": [10.5, 10.5, 29.0], "elements": "O O O O O O O O Si O Si O O O Si O Si O O Si O Si O O Si Si Si O O O Si O O O Si O Si O O O Si O O O O O O O O Si Si Si Si O Si O O O O Si O O Si O Si O Si O O O Si Si Hf O O Hf Hf O O O O Hf O O O O O Hf O Hf O O O O Hf O O Hf O Hf O Hf O O O O O O Hf O O O O Hf Hf Hf O Hf O O Hf O O O Hf O Hf O O O Hf Hf O O Hf O Hf O O O Hf O Hf O Ga O O Ga O Ti O Ga Ti Ga Ga O Ga O O O O O O O O", "tags": "001010101101101100101000000111100101010101101000101000101111001110101011212122221212212111121121211212122211222212112122112122122122112111121211111111111111111111111", "positions_angstrom": [[5.346, 7.885, 5.643], [6.791, 5.822, 6.044], [9.82, 1.686, 9.404], [0.037, 2.566, 6.859], [3.934, 1.146, 15.378], [3.437, 4.273, 8.278], [3.844, 8.04, 12.562], [1.665, 0.792, 5.891], [4.622, 2.898, 11.734], [8.959, 1.894, 14.224], [1.586, 2.216, 6.653], [7.276, 5.255, 9.969], [8.463, 9.718, 15.131], [2.336, 8.826, 7.389], [8.629, 0.547, 9.373], [1.532, 3.152, 10.015], [7.77, 0.373, 6.492], [4.191, 5.452, 6.019], [6.868, 6.644, 12.081], [1.474, 7.513, 7.866], [7.536, 0.83, 10.502], [8.383, 5.905, 6.313], [7.542, 0.557, 8.087], [5.347, 9.317, 7.839], [9.937, 8.491, 6.103], [5.214, 8.133, 8.954], [2.143, 9.734, 6.028], [9.851, 2.608, 11.746], [0.606, 8.354, 11.85], [4.014, 8.489, 9.965], [8.878, 0.262, 13.893], [5.153, 6.782, 8.039], [8.458, 3.424, 8.178], [5.854, 1.92, 12.1], [2.932, 2.97, 9.093], [7.62, 0.11, 12.906], [5.375, 6.476, 6.441], [2.145, 9.64, 14.701], [8.534, 5.994, 7.938], [10.312, 10.421, 13.329], [9.028, 3.075, 6.68], [7.853, 4.007, 13.068], [9.838, 4.443, 9.911], [8.937, 9.77, 6.192], [0.471, 7.427, 16.174], [9.098, 7.178, 5.566], [3.725, 9.862, 5.587], [1.899, 6.135, 7.086], [9.486, 9.686, 9.618], [8.52, 4.809, 9.048], [2.408, 0.624, 15.43], [2.922, 4.879, 6.847], [5.168, 9.394, 6.211], [10.449, 7.977, 7.557], [9.635, 6.449, 16.137], [0.84, 8.941, 5.324], [6.593, 7.93, 9.788], [10.106, 4.91, 16.261], [10.41, 4.052, 13.752], [10.431, 2.948, 10.253], [6.382, 10.398, 5.778], [2.355, 1.893, 8.039], [3.985, 9.205, 11.454], [4.017, 2.57, 10.238], [9.226, 3.135, 13.146], [8.192, 1.866, 5.983], [6.594, 0.535, 11.754], [2.261, 3.598, 6.055], [1.377, 7.366, 9.451], [8.988, 4.465, 5.828], [7.544, 8.338, 15.113], [7.417, 6.787, 10.566], [3.977, 2.434, 23.251], [1.648, 7.732, 20.065], [2.688, 4.187, 23.621], [5.834, 7.892, 18.143], [1.312, 4.185, 22.151], [0.19, 9.436, 21.855], [7.969, 5.929, 21.661], [7.964, 9.43, 21.66], [1.573, 3.883, 19.904], [3.974, 9.434, 23.252], [6.896, 7.769, 19.929], [5.443, 5.934, 21.853], [5.128, 7.684, 23.672], [6.804, 4.208, 20.029], [2.716, 9.434, 21.669], [5.451, 4.11, 18.078], [2.129, 8.526, 17.789], [0.841, 3.531, 15.341], [4.131, 4.206, 19.731], [7.934, 7.682, 23.613], [6.825, 0.794, 20.076], [6.586, 5.867, 18.147], [1.311, 7.686, 22.153], [3.679, 2.909, 13.045], [2.683, 0.684, 23.623], [3.122, 9.251, 19.468], [9.396, 7.694, 19.909], [3.98, 5.934, 23.249], [4.261, 2.3, 18.053], [6.563, 4.185, 22.146], [4.14, 0.584, 19.915], [10.374, 7.686, 23.676], [5.13, 4.184, 23.674], [2.686, 7.687, 23.624], [6.813, 2.427, 18.009], [9.233, 4.249, 19.242], [9.222, 9.434, 23.244], [2.719, 5.938, 21.668], [0.192, 2.436, 21.855], [5.438, 9.436, 21.856], [8.986, 7.089, 10.554], [9.224, 2.435, 23.245], [5.566, 0.705, 18.454], [0.439, 0.796, 18.182], [5.126, 0.685, 23.676], [3.088, 2.4, 19.661], [7.932, 0.686, 23.609], [10.372, 0.685, 23.673], [0.341, 7.671, 18.429], [5.275, 5.77, 14.202], [7.935, 4.187, 23.622], [4.203, 7.555, 19.604], [6.555, 0.686, 22.144], [7.966, 2.443, 21.661], [8.404, 9.533, 19.585], [0.195, 5.937, 21.86], [10.377, 4.183, 23.675], [1.605, 0.748, 19.784], [1.309, 0.685, 22.151], [9.224, 5.933, 23.247], [7.027, 9.666, 18.193], [6.447, 8.465, 13.962], [6.558, 7.686, 22.143], [4.055, 5.702, 17.648], [2.993, 5.9, 19.459], [5.426, 9.958, 11.523], [9.983, 9.52, 18.149], [2.718, 2.432, 21.669], [8.08, 6.019, 19.486], [5.44, 2.436, 21.855], [8.021, 2.576, 19.589], [9.311, 1.032, 19.439], [0.368, 4.252, 18.44], [5.139, 3.884, 16.017], [0.51, 2.716, 17.415], [4.074, 5.494, 15.737], [2.674, 4.273, 15.328], [6.408, 5.101, 12.84], [9.114, 6.685, 17.694], [1.36, 9.711, 12.788], [10.392, 8.19, 10.271], [4.877, 7.607, 13.93], [2.147, 8.228, 15.94], [6.629, 7.941, 16.387], [4.036, 2.884, 14.826], [4.53, 9.508, 17.952], [1.441, 1.732, 14.792], [1.929, 0.407, 16.96], [8.601, 7.028, 15.046], [3.61, 7.295, 15.384], [5.271, 4.394, 11.673], [2.754, 10.232, 11.741], [1.304, 5.823, 18.3]]}, "structure_after_r2SCAN": {"cell_angstrom": [10.5, 10.5, 29.0], "elements": "O O O O O O O O Si O Si O O O Si O Si O O Si O Si O O Si Si Si O O O Si O O O Si O Si O O O Si O O O O O O O O Si Si Si Si O Si O O O O Si O O Si O Si O Si O O O Si Si Hf O O Hf Hf O O O O Hf O O O O O Hf O Hf O O O O Hf O O Hf O Hf O Hf O O O O O O Hf O O O O Hf Hf Hf O Hf O O Hf O O O Hf O Hf O O O Hf Hf O O Hf O Hf O O O Hf O Hf O Ga O O Ga O Ti O Ga Ti Ga Ga O Ga O O O O O O O O", "tags": "001010101101101100101000000111100101010101101000101000101111001110101011212122221212212111121121211212122211222212112122112122122122112111121211111111111111111111111", "positions_angstrom": [[5.346, 7.885, 5.643], [6.791, 5.822, 6.044], [9.802, 1.708, 9.452], [0.037, 2.566, 6.859], [4.088, 1.337, 15.392], [3.437, 4.273, 8.278], [3.905, 8.074, 12.594], [1.665, 0.792, 5.891], [4.624, 2.948, 11.727], [9.057, 2.04, 14.279], [1.586, 2.216, 6.653], [7.299, 5.282, 9.994], [8.559, 9.889, 15.163], [2.336, 8.826, 7.389], [8.619, 0.564, 9.376], [1.536, 3.168, 10.007], [7.77, 0.373, 6.492], [4.191, 5.452, 6.019], [6.87, 6.719, 12.055], [1.474, 7.513, 7.866], [7.522, 0.838, 10.505], [8.383, 5.905, 6.313], [7.542, 0.557, 8.087], [5.347, 9.317, 7.839], [9.937, 8.491, 6.103], [5.214, 8.133, 8.954], [2.143, 9.734, 6.028], [9.94, 2.668, 11.796], [0.606, 8.463, 11.861], [4.058, 8.52, 10.003], [8.968, 0.418, 13.92], [5.153, 6.782, 8.039], [8.458, 3.424, 8.178], [5.846, 1.966, 12.11], [2.932, 2.97, 9.093], [7.697, 0.289, 12.947], [5.375, 6.476, 6.441], [2.3, 9.828, 14.741], [8.534, 5.994, 7.938], [10.415, 10.564, 13.387], [9.028, 3.075, 6.68], [7.91, 4.069, 13.027], [9.83, 4.456, 9.926], [8.937, 9.77, 6.192], [0.674, 7.665, 16.213], [9.098, 7.178, 5.566], [3.725, 9.862, 5.587], [1.899, 6.135, 7.086], [9.483, 9.705, 9.601], [8.52, 4.809, 9.048], [2.571, 0.798, 15.474], [2.922, 4.879, 6.847], [5.168, 9.394, 6.211], [10.449, 7.977, 7.557], [9.85, 6.678, 16.177], [0.84, 8.941, 5.324], [6.621, 7.954, 9.752], [10.343, 5.143, 16.313], [10.458, 4.205, 13.777], [10.443, 2.973, 10.265], [6.382, 10.398, 5.778], [2.355, 1.893, 8.039], [4.049, 9.236, 11.484], [4.005, 2.576, 10.255], [9.306, 3.248, 13.162], [8.192, 1.866, 5.983], [6.626, 0.595, 11.794], [2.261, 3.598, 6.055], [1.389, 7.398, 9.459], [8.988, 4.465, 5.828], [7.698, 8.483, 15.117], [7.45, 6.831, 10.543], [4.279, 2.697, 23.276], [1.909, 8.01, 20.088], [2.99, 4.45, 23.646], [6.078, 8.136, 18.182], [1.614, 4.449, 22.176], [0.492, 9.7, 21.88], [8.271, 6.192, 21.685], [8.266, 9.694, 21.685], [1.844, 4.133, 19.919], [4.276, 9.697, 23.277], [7.167, 8.026, 19.964], [5.745, 6.198, 21.878], [5.43, 7.947, 23.697], [7.088, 4.453, 20.075], [3.018, 9.698, 21.693], [5.679, 4.343, 18.045], [2.413, 8.688, 17.799], [0.981, 3.725, 15.324], [4.408, 4.458, 19.741], [8.236, 7.946, 23.638], [7.088, 1.055, 20.091], [6.801, 6.105, 18.208], [1.613, 7.95, 22.178], [3.711, 3.009, 13.065], [2.985, 0.948, 23.648], [3.374, 9.507, 19.461], [9.66, 7.938, 19.946], [4.282, 6.197, 23.274], [4.515, 2.536, 18.075], [6.865, 4.449, 22.171], [4.414, 0.839, 19.935], [10.676, 7.95, 23.701], [5.432, 4.448, 23.698], [2.988, 7.95, 23.649], [7.073, 2.685, 18.021], [9.495, 4.501, 19.26], [9.524, 9.697, 23.269], [3.021, 6.201, 21.692], [0.494, 2.7, 21.88], [5.74, 9.7, 21.881], [9.019, 7.121, 10.569], [9.526, 2.698, 23.27], [5.83, 0.948, 18.466], [0.689, 1.058, 18.234], [5.428, 0.949, 23.7], [3.366, 2.657, 19.688], [8.234, 0.95, 23.634], [10.674, 0.948, 23.698], [0.586, 7.924, 18.451], [5.382, 5.85, 14.158], [8.237, 4.451, 23.647], [4.458, 7.8, 19.613], [6.857, 0.949, 22.168], [8.268, 2.706, 21.686], [8.67, 9.778, 19.603], [0.497, 6.2, 21.885], [10.679, 4.447, 23.7], [1.869, 1.004, 19.826], [1.611, 0.949, 22.176], [9.526, 6.196, 23.272], [7.296, 9.893, 18.21], [6.631, 8.54, 13.937], [6.86, 7.949, 22.168], [4.247, 5.899, 17.644], [3.252, 6.149, 19.454], [5.5, 9.962, 11.617], [10.252, 9.776, 18.194], [3.02, 2.695, 21.694], [8.332, 6.262, 19.512], [5.742, 2.7, 21.88], [8.277, 2.834, 19.602], [9.567, 1.288, 19.483], [0.618, 4.499, 18.437], [5.296, 4.061, 16.029], [0.749, 2.952, 17.441], [4.225, 5.668, 15.724], [2.821, 4.451, 15.329], [6.453, 5.144, 12.769], [9.333, 6.932, 17.733], [1.407, 9.809, 12.769], [10.415, 8.24, 10.268], [5.059, 7.696, 13.875], [2.378, 8.414, 15.947], [6.776, 8.13, 16.393], [4.166, 3.066, 14.827], [4.788, 9.761, 17.981], [1.55, 1.894, 14.892], [2.176, 0.588, 17.039], [8.791, 7.209, 15.093], [3.822, 7.468, 15.389], [5.281, 4.44, 11.635], [2.834, 10.283, 11.765], [1.528, 6.073, 18.352]]}, "run_times": ["melt and quench of 2 cells with the learned potential PET-MAD, 64 runs (165 atoms): 2,139 to 5,651 s each on 4 vCPUs (AMD EPYC, Intel Xeon).", "r²SCAN relaxation, 128 runs (165 atoms): 107 to 778 s each on 16 vCPUs (AMD EPYC, Intel Xeon).", "HSE06 single point, 4 runs (165 atoms): 545 to 797 s each on 16 vCPUs (AMD EPYC)."]}